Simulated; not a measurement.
{"formula": "Ca2Pd4Si3", "space_group": "Cmce", "property": "orbital make-up of the electronic states", "method": {"name": "r²SCAN, with Löwdin's projections of the states", "program": "our DFT code", "known_error": "In our tests on 61 crystals, our DFT code and VASP agreed within 0.05 eV on a centre and 1 point on a share nine times in ten, but another choice of orbitals often changes a share by 10 to 60% of itself, and typically moves a centre by 0.1 eV, or by 0.3 for an early metal's d and 0.7 for a metal's p."}, "notes": ["Our DFT code projects the states on free atoms' orbitals, made orthogonal by Löwdin's method, and our own script averages over energy, so counts and shares are approximate.", "A shell's centre is the mean energy of the middle 80% of its filled states, over all its element's atoms, and its marks are the means around their 10% and 90% points. Its count includes its share of the bonds, so a formally empty shell has one too.", "Energies are from the Fermi level, and states are counted down to −12 eV, or −17 for Si 3p. A shell may have gaps between its marks, so its centre is a mean and needn't be a level. Weight in a distant band can pull a mark far out, and the centre too.", "Densities of states are of both spins, and are converged to about 5%, except beside narrow peaks and in dips. Those at the Fermi level are averaged over about 0.1 eV, so beside a steep edge they take in its tail.", "The rest of the states lies in shells that aren't named, such as most elements' outer s, or in no orbital, as between the atoms. Most metals' empty p shells aren't projected on, so their neighbours' counts and shares take in part of that weight.", "The empty d shell of Ca is projected on for the shares, and not for the counts.", "The d shell of Ca is wide enough to take in part of the neighbours' states, so its weight at the Fermi level can be too high."], "structure": {"cell": {"a": 5.499, "b": 15, "c": 7.407}, "sites": [["Ca", "8f", 0, 0.1031, 0.4046], ["Pd", "8e", 0.25, 0.4299, 0.25], ["Pd", "8f", 0, 0.1871, 0.0151], ["Si", "4a", 0, 0, 0], ["Si", "8e", 0.25, 0.2657, 0.25]], "relaxed_in": "r²SCAN", "starting_structure": "a calculated one from the Alexandria database"}, "values": {"filled_shells": {"Pd 4d": {"electrons_per_atom": 9.4, "centre_eV": -3.87, "lower_mark_eV": -5.5, "upper_mark_eV": -2.2}, "Si 3p": {"electrons_per_atom": 3.1, "centre_eV": -3.58, "lower_mark_eV": -6.5, "upper_mark_eV": -0.6}}, "states_at_the_fermi_level_per_eV_per_atom": 0.43, "mean_states_per_eV_per_atom_in_ranges_from_the_fermi_level": {"−1.5 to 0 eV": 0.38, "−0.3 to 0 eV": 0.43, "0 to 0.3 eV": 0.35, "0 to 1.5 eV": 0.39}, "shares_at_the_fermi_level_percent": {"Si 3p": 37, "Pd 4d": 27, "Ca 3d": 17, "the rest": 18}, "states_at_the_fermi_level_per_eV_per_atom_of_its_element": {"Ca 3d": 0.33, "Pd 4d": 0.27, "Si 3p": 0.49}}, "ground_state": {"method": "r²SCAN", "program": "our DFT code", "energy_above_hull_meV_per_atom": 74, "magnetic_order": "none"}, "notes_on_the_results": {"notes": ["Within 1.5 eV of the Fermi level the density of states, per eV and atom and averaged over about 0.1 eV, is highest (0.51) at +0.65 eV. Within 1.5 eV of the Fermi level it is lowest (0.31) at −1.45 eV."]}, "run_times": {"this_property": ["Our DFT code, r²SCAN single point with density of states, 2 runs (18 atoms, 245 k-points, 1,521-point k-mesh for the density of states): 95 s to 2.1 min each on 16 vCPUs (Intel Xeon).", "Of these, the runs added for the analysis of the shells (methods run: r²SCAN) used 25 vCPU-minutes.", "Of these, the runs added for the analysis of the Fermi level (methods run: r²SCAN) used 34 vCPU-minutes.", "A calculation may also rest on runs that weren't added for it."]}}